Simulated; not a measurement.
{"series": "cyclo[CHCHCHCHCHCHCHCH]*, on the clean faces of conductors", "what_changes": "the face", "about": "These values are gathered from the members' own records, and the series may have further members that aren't given here. A pair of members is compared in the methods that have both. The methods disagree on it if two put it in opposite orders, each by more than any stated margin, and it's otherwise too close to tell if one is within that margin. Signs are counted likewise. A percentage is null where the mean size is within the margin. Agreement between methods doesn't show that they're right.", "quantities": [{"quantity": "the energy of cyclo[CHCHCHCHCHCHCHCH](g) → cyclo[CHCHCHCHCHCHCHCH]*, in eV", "methods_and_checks": ["Plane-wave PAW DFT. rev-vdW-DF2 made the structures and vibrations, from starts that learned potentials proposed, and r²SCAN+rVV10, optB88-vdW and RPBE are single points on those structures. optB88-vdW is close kin to rev-vdW-DF2, so their agreement shows little, and RPBE has no dispersion, so it binds large fragments too weakly. A star marks what is adsorbed. Each fragment is alone in its cell on a clean face, where a film that grows is crowded and rough. Energies are electronic, with no zero-point energy unless they say so. Against 9 binding energies of H, O and small molecules on Ru, Rh and Ir, derived from measurements, the mean absolute error was 0.33 eV (29% of the mean size) in rev-vdW-DF2, 0.49 (43%) in r²SCAN+rVV10, 0.33 (29%) in optB88-vdW and 0.29 (25%) in RPBE. In rev-vdW-DF2, all of them were too strong. RPBE's error is mostly that of NH₃ and two alkanes, which it binds too weakly or not at all. In rev-vdW-DF2, 7 differences between them of over 0.2 eV (0.61 on average) were 25% off, and 100% had the right sign. So rev-vdW-DF2 missed our pass mark (0.2 eV and 25%, with differences under 50% off and 85% right in sign). Trends between faces are barely tested. No measured case had a halogen, a precursor or a large ligand, or was on Mo or a compound."], "members": [{"member": "Cu(111)", "rev-vdW-DF2": -1.81, "r²SCAN+rVV10": -2.54, "optB88-vdW": -1.72, "RPBE": 0.15}, {"member": "η₂-CuAl(001)", "rev-vdW-DF2": -2.53, "r²SCAN+rVV10": -2.72, "optB88-vdW": -2.59, "RPBE": -1.18}], "agreement": {"margin": 0.05, "all methods but RPBE": {"on_each_member's_sign": {"agree": 2, "disagree": 0}, "on_each_pair's_order": {"agree": 1, "disagree": 0}}, "all methods": {"on_each_member's_sign": {"agree": 1, "disagree": 1}, "on_each_pair's_order": {"agree": 1, "disagree": 0}}, "r²SCAN+rVV10 against rev-vdW-DF2": {"on_each_member's_sign": {"agree": 2, "disagree": 0}, "on_each_pair's_order": {"agree": 1, "disagree": 0}, "mean_difference": -0.46, "mean_absolute_difference_as_percent_of_the_mean_size": 21.2, "mean_absolute_difference_in_changes_between_members_as_percent_of_their_mean_size": 75.0}, "optB88-vdW against rev-vdW-DF2": {"on_each_member's_sign": {"agree": 2, "disagree": 0}, "on_each_pair's_order": {"agree": 1, "disagree": 0}, "mean_difference": 0.015, "mean_absolute_difference_as_percent_of_the_mean_size": 3.5, "mean_absolute_difference_in_changes_between_members_as_percent_of_their_mean_size": 20.8}, "RPBE against rev-vdW-DF2": {"on_each_member's_sign": {"agree": 1, "disagree": 1}, "on_each_pair's_order": {"agree": 1, "disagree": 0}, "mean_difference": 1.65, "mean_absolute_difference_as_percent_of_the_mean_size": 76.3, "mean_absolute_difference_in_changes_between_members_as_percent_of_their_mean_size": 84.7}}}]}